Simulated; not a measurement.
{"series": "SiIN(C(CH3)(NCH(CH3)2))(CH(CH3)2)*, on the clean faces of conductors", "what_changes": "the face", "about": "These values are gathered from the members' own records, and the series may have further members that aren't given here. A pair of members is compared in the methods that have both. The methods disagree on it if two put it in opposite orders, each by more than any stated margin, and it's otherwise too close to tell if one is within that margin. Signs are counted likewise. A percentage is null where the mean size is within the margin. Agreement between methods doesn't show that they're right.", "quantities": [{"quantity": "the energy of 8 CH4(g) + 2 NH3(g) + SiH4(g) + HI(g) → SiIN(C(CH3)(NCH(CH3)2))(CH(CH3)2)* + 13 H2(g), in eV", "methods_and_checks": ["Plane-wave PAW DFT. rev-vdW-DF2 made the structures and vibrations, from starts that learned potentials proposed, and r²SCAN+rVV10, optB88-vdW and RPBE are single points on those structures. optB88-vdW is close kin to rev-vdW-DF2, so their agreement shows little, and RPBE has no dispersion, so it binds large fragments too weakly. A star marks what is adsorbed. Each fragment is alone in its cell on a clean face, where a film that grows is crowded and rough. Energies are electronic, with no zero-point energy unless they say so. Against 9 binding energies of H, O and small molecules on Ru, Rh and Ir, derived from measurements, the mean absolute error was 0.33 eV (29% of the mean size) in rev-vdW-DF2, 0.49 (43%) in r²SCAN+rVV10, 0.33 (29%) in optB88-vdW and 0.29 (25%) in RPBE. In rev-vdW-DF2, all of them were too strong. RPBE's error is mostly that of NH₃ and two alkanes, which it binds too weakly or not at all. In rev-vdW-DF2, 7 differences between them of over 0.2 eV (0.61 on average) were 25% off, and 100% had the right sign. So rev-vdW-DF2 missed our pass mark (0.2 eV and 25%, with differences under 50% off and 85% right in sign). Trends between faces are barely tested. No measured case had a halogen, a precursor or a large ligand, or was on Mo or a compound."], "members": [{"member": "CoSi(100)", "rev-vdW-DF2": 3.12, "r²SCAN+rVV10": 3.76, "optB88-vdW": 3.06, "RPBE": 7.29}, {"member": "CoSi₂(110)", "rev-vdW-DF2": 3.97, "r²SCAN+rVV10": 4.61, "optB88-vdW": 3.8, "RPBE": 7.97}, {"member": "CoSi₂(111)", "rev-vdW-DF2": 3.66, "r²SCAN+rVV10": 4.28, "optB88-vdW": 3.51, "RPBE": 7.48}, {"member": "NiSi(010)", "rev-vdW-DF2": 3.28, "r²SCAN+rVV10": 3.91, "optB88-vdW": 3.2}, {"member": "NiSi(111)", "note": "It moves an atom of the slab by 0.86 Å, so it doesn't simply lie on the face as that was cut.", "rev-vdW-DF2": 3.43, "r²SCAN+rVV10": 3.99, "optB88-vdW": 3.34, "RPBE": 7.88}, {"member": "NiSi₂(111)", "rev-vdW-DF2": 4.37, "r²SCAN+rVV10": 5.17, "optB88-vdW": 4.17, "RPBE": 8.19}, {"member": "δ-Ni₂Si(100)", "rev-vdW-DF2": 2.83, "r²SCAN+rVV10": 3.45, "optB88-vdW": 2.74, "RPBE": 6.82}]}]}